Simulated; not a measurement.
{"formula": "Y4Ni2In5", "space_group": "P2/m", "property": "relaxed structure and formation energy", "method": {"name": "r²SCAN", "program": "dft", "known_error": "On alloys and other crystals with few anions or none in our tests, it missed measured formation enthalpies by 0.05 eV per atom and volumes by 1.5% on average. Its competing phases and elements may have used any of our builds. Put on one zero, their energies agreed within 0.13 meV per atom in nine of ten, but about one magnetic run in fifty ended in another state."}, "notes": ["A learned potential took the relaxation's first steps, and DFT finished it. No distortion of lower symmetry was looked for, except any that an order of spins or orbitals brings, so the crystal may be unstable against one.", "The hull is built from a list of measured and predicted phases of these elements, in the same method. Most of those were relaxed by a learned potential and then loosely by DFT, which in a few left the potential's cell as it was.", "In our tests the cohesive energies of 22 transition metals missed by 0.4 eV per atom on average, and a compound carries its elements' errors in proportion.", "The states at the Fermi level are averaged over about 0.1 eV.", "A label such as Y1 counts that element's sites, in the structure's order.", "The formation energy is relative to hcp Y (ferromagnetic in r²SCAN, unlike the real metal; the moments lower that metal by about 40 meV per Y atom), ferromagnetic fcc Ni and tetragonal In.", "Our list of phases has no other structure of this formula, so none was compared."], "structure": {"cell": {"a": 7.602, "b": 3.587, "c": 9.447, "beta": 94.28}, "sites": [["Y", "2m", 0.2826, 0, 0.5589], ["Y", "2m", 0.3243, 0, 0.1516], ["Ni", "2n", 0.4326, 0.5, 0.369], ["In", "1b", 0, 0.5, 0], ["In", "2n", 0.0515, 0.5, 0.3251], ["In", "2n", 0.3303, 0.5, 0.8487]], "relaxed_in": "r²SCAN", "before_relaxation": {"source": "a calculated one from the Alexandria database", "space_group": "P2/m", "cell": {"a": 7.646, "b": 3.624, "c": 9.491, "beta": 94.55}, "sites": [["Y", "2m", 0.2835, 0, 0.5608], ["Y", "2m", 0.3216, 0, 0.1528], ["Ni", "2n", 0.4304, 0.5, 0.3694], ["In", "1b", 0, 0.5, 0], ["In", "2n", 0.0496, 0.5, 0.3274], ["In", "2n", 0.3323, 0.5, 0.8502]]}}, "values": {"formation_energy_eV_per_atom": -0.545, "energy_above_hull_meV_per_atom": 55, "cohesive_energy_eV_per_atom": 3.98, "band_gap_eV": 0.0, "states_at_fermi_level_per_eV_per_atom": 0.6, "unenhanced_sommerfeld_coefficient_mJ_per_K2_per_mol_of_atoms": 1.41, "density_g_per_cm3": 6.77, "volume_Å3_per_atom": 23.35, "magnetic_order": "none", "dimensions_of_bonding": 3, "is_polar": false, "nearest_neighbours_Å": {"Ni–Ni": 2.61, "Y–Ni": 2.8, "Ni–In": 2.83, "In–In": 2.98}, "neighbours": {"Y1": "4 Ni (2 at 2.84 and 2 at 2.85 Å), 6 In (2 at 3.26, 2 at 3.27 and 2 at 3.36 Å) and 3 Y (1 at 3.57 and 2 at 3.59 Å)", "Y2": "2 Ni at 2.80 Å (80° apart), 8 In at 3.18 to 3.38 Å and 2 Y at 3.59 Å", "Ni": "1 Ni at 2.61 Å, 6 Y (2 at 2.80, 2 at 2.84 and 2 at 2.85 Å) and 2 In at 2.83 and 2.90 Å", "In1": "6 In (2 at 2.98, 2 at 3.07 and 2 at 3.59 Å) and 4 Y at 3.29 Å", "In2": "1 Ni at 2.90 Å, 5 In at 3.07 to 3.59 Å and 6 Y (2 at 3.26, 2 at 3.27 and 2 at 3.36 Å)", "In3": "1 Ni at 2.83 Å, 4 In (1 at 2.98, 1 at 3.23 and 2 at 3.59 Å) and 6 Y (2 at 3.18, 2 at 3.27 and 2 at 3.38 Å)"}, "lowest_mixture_of_other_formulas": [{"formula": "Y3Ni2In4", "space_group": "P-6", "share_of_atoms": 0.669, "formation_energy_eV_per_atom": -0.593, "structure_is_by_analogy": true}, {"formula": "Y11Ni4In9", "space_group": "Cmmm", "share_of_atoms": 0.198, "formation_energy_eV_per_atom": -0.612, "structure_is_from": "the Materials Project"}, {"formula": "Y3In5", "space_group": "Pnma", "share_of_atoms": 0.132, "formation_energy_eV_per_atom": -0.621, "structure_is_from": "the Materials Project"}], "energy_above_that_mixture_meV_per_atom": 55}, "notes_on_the_results": {"notes": ["The relaxed crystal is itself among the listed phases, one from Alexandria.", "No lower state came from starting with parallel or opposed spins."]}, "run_times": {"relaxation_and_ground_state": ["The learned potential PET-OMat, first guess at the structure, which DFT may not use (11 atoms): 11 s on 4 vCPUs (AMD EPYC).", "r²SCAN single point, 4 runs (11 atoms): from 19 s (120 k-points, light settings) to 33 s (48 k-points, spin-polarised) on 4 vCPUs (AMD EPYC), summing to 90 s.", "r²SCAN single point, 9 runs: from 8 s (11 atoms, 120 k-points, spin-polarised, light settings) to 27 s (22 atoms, 72 k-points, spin-polarised, light settings) on 16 vCPUs (AMD EPYC), summing to 2.1 min.", "r²SCAN relaxation (11 atoms, 160 k-points, 5 steps): 16 s on 16 vCPUs (AMD EPYC).", "r²SCAN single point with band energies (11 atoms, 180 k-points, bands at 266 k-points): 14 s on 16 vCPUs (AMD EPYC).", "Together these used 49 vCPU-minutes."]}}